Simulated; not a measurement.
{"property": "capture of carriers at a defect's level", "host": "α-Al₂O₃", "formula": "Al2O3", "space_group": "R-3c", "defect": "Ca on a site of Al next to N on a site of O", "symbol": "Ca_Al–N_O", "level": "(+2/+1)", "series": ["Capture at the levels of Ca_Al–N_O in α-Al₂O₃", "Capture at the (+2/+1) level of Ca_Al in α-Al₂O₃, alone and with a neighbouring defect", "Capture at the (+2/+1) level of N_O in α-Al₂O₃, alone and with a neighbouring defect"], "method": "Every value is calculated by DFT, and not measured, in our plane-wave PAW DFT code. Each is under its method's name: the screened hybrid HSE06; DD-r²SCAN, which is r²SCAN with a share of 1/ε∞ = 0.322 of unscreened exact exchange; the middle-range hybrid HISS; or plain r²SCAN, whose gap is too narrow. The cell has 190 sites, on r²SCAN's lattice, with one mean-value k-point and smooth cutoffs centred on 510 eV (HSE06 and HISS) and 540 eV (DD-r²SCAN and r²SCAN). Each charge's start came from a search of many sites, shapes and spins in r²SCAN and HSE06, on an earlier build. HSE06 relaxed those starts. To find two states that a downhill path joins, one charge's structure is then given the other charge and relaxed. Each method relaxed both states at those spins, and followed each along the line through the minima, with closed shells kept unpolarised. Lower electronic states were searched for at both minima's structures, and not at the other points. The points take a looser SCF tolerance than the default, which moved a test's energy by under 0.2 meV. Where the carrier leaves its orbital on the defect, the difference of the two curves is extended as a straight line. Levels have Kumagai and Oba's correction (Phys. Rev. B 89, 195205), and count from that method's own band edges. The ions beyond the cell are added, as a second vibration that a point charge displaces, to the relaxation energies, Huang–Rhys factors, light, barriers and cross-sections. Cross-sections follow Alkauskas, Yan and Van de Walle (Phys. Rev. B 90, 075202), on each method's anharmonic curves. All take HSE06's electron–phonon coupling with the bands within 26 meV of the edge, uncorrected for the cell's charge, and a point charge's Sommerfeld factor at HSE06's harmonic mean mass. That analysis is by our own code. There is no spin–orbit coupling, dispersion term, vibrational entropy or narrowing of the gap by vibrations.", "lab_check": {"result": "This kind missed most of the marks that were set before it was compared with measurements. Only its levels passed. The figures are HSE06's, mostly for Si, Ge and GaN, and no gate oxide or silicon nitride was checked.", "levels": "Passed in HSE06 and DD-r²SCAN, and missed in the other two. 55 of 57 were found, and missed by 0.13 eV on average (10% of the gap), and by up to 0.67. DD-r²SCAN's missed by 0.13, HISS's by 0.18 and r²SCAN's by 0.28. Differences within a host missed by 0.14 eV, which is 90% of their mean size, though those over 0.2 eV had the right sign in 93% of pairs. The only three in oxides (Ga₂O₃ and ZnO) were all about 0.4 eV too shallow (34 to 71% of their depth). HSE06's gaps of GaN and AlN are 8% too narrow, and the other hybrids' 5 to 16% too wide. Oxides' gaps may be further off.", "relaxation_energies": "Missed. 20 were too large by 0.17 eV on average (53% of the measured mean), as an offset and not a factor, and the other hybrids' were larger still. In GaN about 0.07 eV of that comes from how the measured ones are defined. Changes within a host were good to 28%, and those over 0.1 eV had the right sign in 96% of pairs. Ten phonon energies were 37% too low, largely as they leave out the ions beyond the cell.", "light": "Missed. All 16 energies were too low, by 0.45 eV on average (17%; DD-r²SCAN's missed by 12% and HISS's by 11%) and by up to 1.3 in ZnO, though changes over 0.2 eV within a host all had the right sign. Ten widths in GaN were within 11% on average, but their order was unreliable.", "cross_sections": "Missed badly. 30 of 44 got a value. The 16 that release under three times their relaxation energy were off by a median factor of 10, and by up to 10⁵. The other 14 were off by a median factor of about 6,000, and by up to 10¹⁰ or more, nearly all too low, as were all 7 at attractive centres.", "barriers": "Missed. The cross-sections' own had a value for only 11, which missed by 0.02 eV on average, or as much as their size. Of the 16 classical barriers on the curves, 8 were under 0.1 eV, and the rest were 0.12 to 2.3 eV. So a high barrier or a small cross-section here doesn't show that the real capture is slow."}, "known_error": "A random sample, of 69 levels of 25 defects, was repeated in HSE06 in a cell about twice as large, at one k-point. In gaps over 2 eV the levels moved by 0.3% of the gap on average, the relaxation energies by 1.5% of their mean and the barriers by 5% of theirs. In narrower gaps those were 1.3%, 7% and 27%, the last mostly in a few cases. Cross-sections typically moved under twofold, but at worst by over 10⁵ (in Ge). By the later, fuller set of those repeats, about one in nine distances between the minima, and one in seven Huang–Rhys factors, moved by 10% or more. Searching 26 crossings in all coordinates changed their barriers by about 20% of their mean, and lowered 5 by over 0.1 eV. In a small cell, VASP's HSE06 repeated 172 sums of the two relaxation energies to 0.3% of their mean in the wider gaps, and to 0.5% in the narrower. In one more it ended in another electronic state, and was 55% higher. A barrier that rests on an extended curve is rough. Searching 61 defects again, with three times the random moves, found a lower state at 7 of their 183 stable charges (4%).", "definitions": "Q is the mass-weighted distance along the straight line from the higher charge's minimum (x = 0) to the lower's (x = 1). A charge's relaxation energy is its energy at the other's structure above its own minimum. Its phonon energy is from the cell's curvature along Q about that minimum, and its Huang–Rhys factor counts the phonons in its relaxation. A barrier on the curves is the least classical energy at which the two states meet, with the carrier at its band's edge. Tunnelling or a crossing off the line can make a real activation energy far lower, and a repulsive centre's field adds to it. Marcus's is (released − λ)²/4λ, for the mean relaxation energy λ, where the two are within twofold. A capture is inverted if it releases more than the final charge's relaxation energy. Light's energies are vertical ones, between the level and that band's edge. They're given where they lie in the gap and both charges keep the carrier on the defect, and don't show that it glows. A width is at half height, for a Gaussian. It takes one vibration along the line for all those in the cell, and so is narrower than they would give wherever soft and stiff ones both take part. A cross-section is for direct capture by many phonons alone, into one final structure, and is the coefficient over √(3kT/m), with the density-of-states mass. It leaves out capture through excited or hydrogen-like states, other vibrations, Auger capture and light, so a real one can be far larger. The carrier is taken to be in its band, though many oxides trap holes by themselves. A host's atom between the sites, with an empty site beside it, has sometimes just swung aside by about 1 Å, with its bonds whole. A small v is a vacancy.", "notes_with_values_in_HSE06_unless_they_name_another_method": ["Some of these results are doubtful; see the notes after them."], "band_gap_eV": {"HSE06": 8.11, "DD-r²SCAN": 10.15, "HISS": 9.45, "r²SCAN": 7.15}, "level_above_valence_band_eV": {"HSE06": 2.55, "DD-r²SCAN": 3.45, "HISS": 3.17, "r²SCAN": 1.5}, "distance_between_the_minima_u½Å": {"HSE06": 3.66, "DD-r²SCAN": 3.6, "HISS": 3.68, "r²SCAN": 3.68}, "longest_move_of_an_atom_Å": {"HSE06": 0.66, "DD-r²SCAN": 0.65, "HISS": 0.66, "r²SCAN": 0.67}, "part_of_each_relaxation_energy_from_ions_beyond_the_cell_eV": 0.39, "states": [{"charge": 2, "net_spin_μB": 0, "structure_in_HSE06": "One N lies between the sites, with 2 O at 1.45 Å, 2 Al at 1.94 to 1.97 Å and 1 Ca at 2.51 Å. One Ca lies 0.50 Å from a 6-fold site of Al, with 6 O at 2.10 to 2.90 Å and 1 N at 2.51 Å. A 4-fold site of O is empty, 1.48 Å from the N and 1.42 Å from the Ca. Those two atoms are 2.51 Å apart.", "relaxation_energy_eV": {"HSE06": 3.03, "DD-r²SCAN": 3.31, "HISS": 3.45, "r²SCAN": 2.36}, "phonon_energy_meV": {"HSE06": 68, "DD-r²SCAN": 72, "HISS": 74, "r²SCAN": 62}, "Huang_Rhys_factor": {"HSE06": 42.0, "DD-r²SCAN": 44.0, "HISS": 45.0, "r²SCAN": 35.0}}, {"charge": 1, "net_spin_μB": 1, "structure_in_HSE06": "One N lies between the sites, with 1 O at 1.41 Å, 2 Al at 1.88 to 1.90 Å and 1 Ca at 2.40 Å. One Ca lies 0.48 Å from a 6-fold site of Al, with 5 O at 2.10 to 2.50 Å and 1 N at 2.40 Å. A 4-fold site of O is empty, 1.10 Å from the N and 1.44 Å from the Ca. Those two atoms are 2.40 Å apart.", "relaxation_energy_eV": {"HSE06": 3.8, "DD-r²SCAN": 4.07, "HISS": 4.1, "r²SCAN": 3.69}, "phonon_energy_meV": {"HSE06": 44, "DD-r²SCAN": 46, "HISS": 46, "r²SCAN": 43}, "Huang_Rhys_factor": {"HSE06": 80.0, "DD-r²SCAN": 83.0, "HISS": 84.0, "r²SCAN": 81.0}}], "electron_capture": {"reaction": "Ca_Al–N_O(+2) + e⁻ → Ca_Al–N_O(+1)", "centre": "attractive", "energy_released_eV": {"HSE06": 5.56, "DD-r²SCAN": 6.7, "HISS": 6.27, "r²SCAN": 5.65}, "barrier_rests_on_an_extended_curve_in": "DD-r²SCAN and HISS", "barrier_on_the_curves_eV": {"HSE06": "not found, as the level stops moving"}, "Marcus's_barrier_eV": {"HSE06": 0.34, "DD-r²SCAN": 0.61, "HISS": 0.41, "r²SCAN": 0.57}, "emitted_light_eV": {"HSE06": 1.76, "DD-r²SCAN": 2.63, "HISS": 2.18, "r²SCAN": 1.96}, "its_width_at_0_K_eV": {"HSE06": 0.63, "r²SCAN": 0.71}, "absorbed_light_that_frees_the_carrier_eV": {"DD-r²SCAN": 10.01}, "doubts_on_the_cross_section": "An attractive centre often captures much faster through its hydrogen-like states.", "direct_multiphonon_cross_section_at_300_K_cm²": {"DD-r²SCAN": 3.2e-16, "HISS": 1.4e-14, "r²SCAN": 4.4e-19}, "its_range_among_the_hybrids_in_decades": 1.6, "in_HSE06": {"coupling_eV_per_u½Å": 0.14, "coupling_taken_at": "Ca_Al–N_O(+1)", "Sommerfeld_factor_at_300_K": 20.0}}, "hole_capture": {"reaction": "Ca_Al–N_O(+1) + h⁺ → Ca_Al–N_O(+2)", "centre": "repulsive", "energy_released_eV": {"HSE06": 2.55, "DD-r²SCAN": 3.45, "HISS": 3.17, "r²SCAN": 1.5}, "barrier_on_the_curves_eV": {"HSE06": 0.04, "DD-r²SCAN": 0.0, "HISS": 0.01}, "Marcus's_barrier_eV": {"HSE06": 0.05, "DD-r²SCAN": 0.0, "HISS": 0.02, "r²SCAN": 0.19}, "emitted_light_eV": {"DD-r²SCAN": 0.14}, "absorbed_light_that_frees_the_carrier_eV": {"HSE06": 6.36, "DD-r²SCAN": 7.52, "HISS": 7.27, "r²SCAN": 5.19}, "doubts_on_the_cross_section": "With the coupling at Ca_Al–N_O(+1) instead, HSE06 gives 2.7e-20 cm².", "direct_multiphonon_cross_section_at_300_K_cm²": {"HSE06": 2.7e-18, "DD-r²SCAN": 7.3e-18, "HISS": 5.7e-18, "r²SCAN": 1.6e-20}, "its_range_among_the_hybrids_in_decades": 0.4, "in_HSE06": {"coupling_eV_per_u½Å": 0.014, "coupling_taken_at": "Ca_Al–N_O(+2)", "Sommerfeld_factor_at_300_K": 0.0013, "coefficient_at_300_K_cm³_per_s": 2.1e-11, "cross_section_cm²": {"150 K": 3.3e-19, "450 K": 7e-18}, "its_activation_energy_near_300_K_eV": 0.07}}, "agreement_between_methods": {"the_level_lies": {"in the gap's lower half": "HSE06, DD-r²SCAN, HISS and r²SCAN"}, "the_lower_barrier_on_the_curves_is": {"the hole's": "DD-r²SCAN, HISS and r²SCAN"}, "the_electron's_capture_is": {"inverted": "HSE06, DD-r²SCAN, HISS and r²SCAN"}, "the_hole's_capture_is": {"not inverted": "HSE06, HISS and r²SCAN", "inverted": "DD-r²SCAN"}, "range_of_λ_among_the_hybrids_as_percent_of_its_mean": 10}, "atoms_in_HSE06": {"orbital_that_takes_the_carrier": "By Löwdin's projections at x = 0.5 and one k-point, which can make like atoms differ, it has 46% on N1 (mostly p), 34% on O1 (mostly p) and 6% on O2 (mostly p), and 1% on the half of the atoms that is furthest from the defect.", "bonds_and_near_distances_that_change_most_Å_from_+2_to_+1": ["O1–N1 1.449 → 2.182", "Al1–O1 2.343 → 2.136", "O1–Al6 2.050 → 1.845", "Al5–O2 1.907 → 2.070", "N1–Ca1 2.514 → 2.397", "Al4–O2 1.979 → 1.876"], "columns": "atom | place at x = 0, in Å from the defect's middle | move to x = 1, in Å | moments at x = 0 and 1, in μB | Bader charges likewise", "nearest_atoms": ["N1 | 0.30 -1.25 -0.09 | -0.63 0.19 -0.03 | 0.00 0.52 | -0.54 -0.91", "Ca1 | 0.14 1.23 0.28 | 0.04 0.01 0.00 | 0.00 0.01 | 1.57 1.56", "O1 | 1.74 -1.35 -0.23 | 0.10 0.12 -0.07 | 0.00 0.24 | -1.04 -1.52", "O2 | -0.37 -2.54 -0.17 | -0.24 0.09 0.01 | 0.00 0.09 | -1.06 -1.04", "Al1 | 0.26 -1.24 -2.04 | 0.12 0.01 0.18 | 0.00 0.01 | 2.56 2.57", "Al2 | 0.29 -1.27 1.88 | -0.03 0.01 -0.21 | 0.00 0.01 | 2.56 2.56", "O3 | 2.15 1.62 -0.24 | 0.03 0.02 0.00 | 0.00 0.00 | -1.67 -1.67", "O4 | -0.76 3.07 -0.21 | 0.01 0.00 0.00 | 0.00 0.00 | -1.67 -1.67", "Al3 | -2.39 0.17 -1.19 | 0.11 -0.08 0.03 | 0.00 0.03 | 2.56 2.56", "O5 | -1.25 1.50 2.05 | 0.00 -0.01 0.00 | 0.00 0.00 | -1.69 -1.69", "O6 | 1.08 0.22 2.11 | -0.03 -0.03 0.01 | 0.00 0.00 | -1.70 -1.70", "Al4 | -2.14 -2.61 0.71 | -0.09 -0.03 0.05 | 0.00 0.01 | 2.59 2.59", "Al5 | 0.34 -4.06 -1.08 | -0.02 0.01 -0.02 | 0.00 0.01 | 2.59 2.59", "Al6 | 2.77 0.19 -1.11 | 0.01 -0.03 0.05 | 0.00 0.01 | 2.59 2.59"]}, "curves_in_HSE06": {"columns": "x | Q in u½Å | the cell's energy in eV above its own minimum, of Ca_Al–N_O(+2) | of Ca_Al–N_O(+1). Brackets mark a point that the curve leaves out, as one charge's electrons are changing their state there or before it, and a dash one that wasn't obtained.", "points": ["-0.45 | -1.64 | 2.669 | 6.680", "-0.36 | -1.30 | 1.456 | 5.400", "-0.26 | -0.93 | 0.640 | 4.502", "-0.17 | -0.60 | 0.235 | 4.001", "0.00 | 0.00 | 0.000 | 3.407", "0.17 | 0.61 | 0.158 | 2.644", "0.33 | 1.22 | 0.527 | 1.674", "0.50 | 1.83 | 1.004 | 0.889", "0.67 | 2.44 | 1.534 | 0.372", "0.83 | 3.05 | 2.084 | 0.089", "1.00 | 3.66 | 2.630 | 0.000", "1.21 | 4.42 | 3.275 | 0.131", "1.45 | 5.29 | (4.007) | 0.599", "1.68 | 6.15 | (4.808) | 1.376", "1.96 | 7.18 | – | 2.743"]}, "host_crystal": {"primitive_cell_Å": ["-4.7596 0.0000 0.0000", "2.3798 -4.1219 0.0000", "-2.3798 1.3740 4.3321"], "supercell_matrix": [[-2, -3, -1], [0, 2, -1], [3, 0, -1]], "nearest_image_Å": 12.7, "means_over_directions_in_r²SCAN": {"optical_permittivity": 3.1, "static_permittivity": 10.1, "mean_longitudinal_optical_phonon_meV": 108}, "masses_of_one_band_and_valley_in_HSE06": {"electron": {"density_of_states": 0.38, "harmonic_mean": 0.38}, "hole": {"density_of_states": 2.1, "harmonic_mean": 0.9}}}, "notes_on_the_results": {"notes_with_values_in_HSE06_unless_they_name_another_method": ["In Ca_Al–N_O(+2), N has left its site.", "Ca_Al–N_O(+2) is never the lowest charge (a negative U), by at least 0.18 eV: +3 and 0 are equal at 2.11 eV from the valence band's edge.", "The search for starts, in HSE06 or r²SCAN, met a state a little under its own lowest Ca_Al–N_O(+2), at this charge or another, in which the host had rearranged further or another defect had formed. That state wasn't taken as a start.", "At the other charge's structure Ca_Al–N_O(+2) has a lower electronic state than the one whose values are given: by 0.19 eV in DD-r²SCAN (net spin 0 μB), 0.12 eV in HISS (net spin 0 μB) and 0.12 eV in r²SCAN (net spin 0 μB).", "In Ca_Al–N_O(+1), N has left its site.", "Ca_Al–N_O(+1) is never the lowest charge (a negative U), by at least 0.62 eV: +3 and 0 are equal at 2.11 eV from the valence band's edge.", "In HSE06 the level stops moving along the line before it reaches the conduction band. An excited state, which an extended curve may follow, or other motions could still take it there, so this doesn't show that electrons are captured slowly.", "In HSE06 the carrier moves to other atoms on the way to the conduction band, and the curves follow it. Its first orbital might still reach the band.", "In HSE06, DD-r²SCAN, HISS and r²SCAN an atom moves by over 0.6 Å, so one straight vibration describes the change only roughly.", "In DD-r²SCAN and HISS the carrier changes its orbital on the defect between the minima. The curves keep to one orbital, so barriers beyond that change are less sure.", "In r²SCAN the carrier moves to other atoms on the way to the conduction band, and the curves follow it. Its first orbital might give a lower barrier."]}, "run_times": ["HSE06 relaxation and search for lower electronic states in our DFT code, 3 runs (190 atoms): 24 to 31 s each on one H100.", "HSE06 in our DFT code: both charges' relaxations, the points of both curves, and the searches for lower electronic states (190 atoms): 193 s on one H100.", "HSE06 relaxation of the perfect supercell, and band edges in the primitive cell, in our DFT code (190 atoms): 22 s on one H200.", "HSE06 electron–phonon couplings with the band edges in our DFT code (190 atoms): 104 s on one H100.", "DD-r²SCAN in our DFT code: both charges' relaxations, the points of both curves, and the searches for lower electronic states (190 atoms): 245 s on one H100.", "DD-r²SCAN relaxation of the perfect supercell, and band edges in the primitive cell, in our DFT code (190 atoms): 14 s on one H200.", "HISS in our DFT code: both charges' relaxations, the points of both curves, and the searches for lower electronic states (190 atoms): 325 s on one H100.", "HISS relaxation of the perfect supercell, and band edges in the primitive cell, in our DFT code (190 atoms): 28 s on one H200.", "r²SCAN in our DFT code: both charges' relaxations, the points of both curves, and the searches for lower electronic states (190 atoms): 1,255 s on 32 vCPUs (Intel Xeon Platinum 8488C).", "r²SCAN relaxation of the perfect supercell, and band edges in the primitive cell, in our DFT code (190 atoms): 12 s on 32 vCPUs (AMD EPYC)."]}